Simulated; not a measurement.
{"material": "rutile TiO₂ with 1 Ca for Ti and 2 F for O in 8 formula units, in the lowest arrangement found, stress-free", "wanted": "its energy against competing phases", "series": ["rutile TiO₂ with 1 Ca for Ti in 8 formula units, made neutral, in the lowest arrangement found, stress-free: what makes it neutral changes", "rutile TiO₂ with 1 M for Ti and 2 F for O in 8 formula units, in the lowest arrangement found, stress-free: M changes", "rutile TiO₂ with n times 1 Ca for Ti and 2 F for O, in the lowest arrangement found, stress-free: the share changes"], "method": "Plane-wave PAW DFT in VASP 6.6.1 (a patched build, r10 and r13), at 0 K and without spin, in a neutral periodic cell, Ti₇CaO₁₄F₂. It has a cutoff of 600 eV, mostly the GW potentials, a correction for Pulay stress, and 16 k-points, moved a quarter of a step off Γ. The learned potential PET-MAD relaxed all 29 distinct arrangements of the added and missing atoms. It then searched for distortions from 203 shaken starts, and PBEsol relaxed its lowest 6 minima and went on from the lowest. The arrangements had two searches, of which the second and longer favoured symmetric ones, and replaced the first only if PBEsol put it 3 meV per formula unit lower. Each functional relaxed the atoms and the lattice itself, and went on downhill wherever a vibration at Γ was unstable, alone or with a strain, whose stiffness was taken from the learned potential. So only distortions with this cell's period were tried. Each other phase has its own search and relaxations, in a cell and on a k-mesh of its own. The α-PbO₂-type cell had no test of its vibrations in DFT. PBEsol had put another form of the anatase cell, with 1.1% less volume, within 1 meV per formula unit of its own, so r²SCAN+rVV10 and the LDA then relaxed it too. Since the functionals then had different forms of the anatase cell, r²SCAN+rVV10, PBEsol and the LDA each relaxed another functional's form too. That gave no minimum of this phase over 0.5 meV per formula unit below the one that each functional already had, which may be such a form itself. Each functional's values are for the lowest minimum of this phase that it reached, to within 0.5 meV per formula unit, and any force constants that it takes from PBEsol are for PBEsol's own relaxation of that form or of its start. HSE06's energies are for the r²SCAN+rVV10 structures, as PBEsol's on a fine k-mesh plus the hybrid's change from it on a coarse one.", "definitions": "A formula unit is that of the undoped host, TiO₂, with its share of any added or missing atoms. Energies have no zero-point or thermal part, and no surfaces. A cell's framework is the bonds of the cations on Ti's sites, up to 1.3 times each one's mean length. The cell counts as its phase while it keeps most of the ideal framework's bonds, gains few others, and keeps roughly its shape, so it may be tilted, distorted, or rebuilt around a dopant. Coordinations are Hoppe's effective ones.", "known_errors": ["Against measurements, where the first method is judged by marks that were set beforehand.", "The enthalpy from undoped rutile to anatase, brookite and α-PbO₂-type TiO₂, in r²SCAN+rVV10, PBEsol, the LDA and HSE06: 3 changes are off by 169%, 287%, 240% and 305% of their mean size (mark 50%); the sign is right in 0, 0, 0 and 0 of 3 (mark 100%). That misses.", "Every method here puts undoped anatase, brookite and α-PbO₂-type TiO₂ below rutile, though all three are measured to lie above it.", "In four cases, finer k-meshes moved these energies by up to 1.5 meV per formula unit (6% of that difference), and HSE06's by up to 4 meV (1% of that one).", "A doped cell is one arrangement, and not an average over them. So the arrangement, and the cell's shape, can decide the sign of a change, and of a trend with the share.", "The learned potential slightly favours polar forms. Of the first 135 cells that were searched again from another seed, two ended lower, by 1 and 4 meV per formula unit. "], "doubts": ["Some of these results are doubtful; see the notes after them."], "the anatase phase's energy over the rutile one's, in meV per formula unit": {"r²SCAN+rVV10": -29.2, "PBEsol": -79.1, "LDA": -42.3, "HSE06": -136.1, "methods_agree_on_the_sign": "yes"}, "the α-PbO₂-type phase's energy over the rutile one's, in meV per formula unit": {"r²SCAN+rVV10": -33.0, "PBEsol": -23.8, "LDA": -26.9, "HSE06": -20.6, "methods_agree_on_the_sign": "yes"}, "changes": {"from": "rutile TiO₂, stress-free", "the anatase phase's energy over the rutile one's, in meV per formula unit": {"r²SCAN+rVV10": -24.9, "PBEsol": -16.3, "LDA": -7.7, "HSE06": -44.8, "methods_agree_on_the_sign": "yes"}, "the α-PbO₂-type phase's energy over the rutile one's, in meV per formula unit": {"r²SCAN+rVV10": -6.4, "PBEsol": -1.4, "LDA": 1.6, "HSE06": -14.4, "methods_agree_on_the_sign": "no"}}, "each_phase_in_r²SCAN+rVV10": {"rutile": {"space_group": "P1", "a_b_c_A": [4.665, 4.645, 3.027], "volume_per_formula_unit_A3": 32.79, "mean_bond_A_and_coordination": {"Ca": [2.195, 5.9], "Ti": [1.938, 5.4]}, "framework's_bonds": {"ideal": 48, "lost": 0, "new": 0}, "largest_shift_from_an_ideal_site_A": 0.33, "HSE06_gap_eV": 3.79}, "anatase": {"space_group": "P-42m", "a_b_c_A": [3.782, 3.782, 10.314], "volume_per_formula_unit_A3": 36.89, "mean_bond_A_and_coordination": {"Ti": [1.92, 5.6], "Ca": [2.364, 6.0]}, "framework's_bonds": {"ideal": 48, "lost": 2, "new": 0}, "largest_shift_from_an_ideal_site_A": 0.74, "HSE06_gap_eV": 3.7}, "α-PbO₂-type": {"space_group": "P1", "a_b_c_A": [4.648, 5.591, 4.975], "volume_per_formula_unit_A3": 32.32, "mean_bond_A_and_coordination": {"Ti": [1.923, 5.1], "Ca": [2.229, 5.8]}, "framework's_bonds": {"ideal": 48, "lost": 0, "new": 0}, "largest_shift_from_an_ideal_site_A": 0.34, "HSE06_gap_eV": 4.4}}, "notes_on_the_results": {"doubts": ["The anatase cell ends in another form in the LDA than in r²SCAN+rVV10 and PBEsol, so their values are for different structures, in which some distances differ by about 2.3 Å or more, even at one volume."]}, "run_times": ["a search with the learned potential PET-MAD, 3 runs (24 atoms): 106 to 208 s each on 16 vCPUs (AMD EPYC, Intel Xeon).", "a search with the learned potential PET-MAD, 3 runs (24 atoms): 145 to 228 s each on 32 vCPUs (AMD EPYC, Intel Xeon).", "PBEsol relaxation in VASP, 23 runs (24 atoms): 63 to 780 s each on 16 vCPUs (AMD EPYC, Intel Xeon).", "PBEsol forces on displaced atoms in VASP, 15 runs (24 atoms): 581 to 1,824 s each on 16 vCPUs (AMD EPYC, Intel Xeon).", "r²SCAN+rVV10 relaxation in VASP, 5 runs (24 atoms): 355 to 1,293 s each on 16 vCPUs (AMD EPYC, Intel Xeon).", "PBEsol permittivity and Born charges by perturbation theory in VASP, 4 runs (24 atoms): 718 to 1,502 s each on 16 vCPUs (AMD EPYC, Intel Xeon).", "r²SCAN+rVV10 forces on displaced atoms in VASP, 8 runs (24 atoms): 782 to 1,512 s each on 16 vCPUs (AMD EPYC, Intel Xeon).", "LDA relaxation in VASP, 6 runs (24 atoms): 104 to 515 s each on 16 vCPUs (AMD EPYC, Intel Xeon).", "LDA forces on displaced atoms in VASP, 10 runs (24 atoms): 114 to 766 s each on 16 vCPUs (AMD EPYC, Intel Xeon).", "r²SCAN+rVV10 relaxation under constant forces in VASP, 2 runs (24 atoms): 1,310 to 1,374 s each on 16 vCPUs (AMD EPYC).", "r²SCAN+rVV10 levels on a fine mesh in VASP (24 atoms): 805 s on 16 vCPUs (AMD EPYC).", "PBEsol relaxation under constant forces in VASP, 2 runs (24 atoms): 235 to 396 s each on 16 vCPUs (AMD EPYC, Intel Xeon).", "PBEsol levels on a fine mesh in VASP, 4 runs (24 atoms): 177 to 373 s each on 16 vCPUs (AMD EPYC, Intel Xeon).", "LDA permittivity and Born charges by perturbation theory in VASP (24 atoms): 872 s on 16 vCPUs (AMD EPYC).", "LDA relaxation under constant forces in VASP, 2 runs (24 atoms): 247 to 249 s each on 16 vCPUs (AMD EPYC).", "LDA levels on a fine mesh in VASP (24 atoms): 271 s on 16 vCPUs (AMD EPYC).", "HSE06 single point in VASP, 3 runs (24 atoms): 635 to 930 s each on 32 vCPUs (AMD EPYC).", "dielectric-dependent hybrid single point in VASP (24 atoms): 559 s on 32 vCPUs (AMD EPYC)."]}